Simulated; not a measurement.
{"material": "Al3Ti", "space_group": "I4/mmm (139)", "method": "Plane-wave PAW DFT in our DFT code, on a perfect, fully ordered crystal, which may really be disordered, or stable only at another pressure or temperature. The main method, r²SCAN, relaxed it at 0 K within its space group, and searched its primitive cell for a lower electronic or magnetic state. Its Fermi surface is in r²SCAN, PBEsol, LAK (the meta-GGA of Lebeda, Aschebrock and Kümmel) and HSE06, all from that structure and any moments, with no further search. Spin–orbit coupling is left out unless it's named. The interpolated bands were cut into sheets at a row of energies, for a thermal mean at 295 K, and Chambers's formula was summed over the electrons' semiclassical orbits on them, without magnetic breakdown. Except in any section on phonons, the scattering isn't calculated. Every state is assumed to have either the same mean free path λ or the same relaxation time, whose size then cancels from the weak-field Hall coefficient.", "definitions": "The Hall tensor R is that of E = (R B) × J, and is negative for electrons. Its mean is a third of its trace. The Hall density is 1/|eR|, from that mean, and counts the carriers only for a single round pocket. ρλ is the resistivity times an equal path, and its mean is that of the mean conductivity. The Hall mobility is the size of the mean R over the mean resistivity, so in an anisotropic metal it mixes directions. It's left out where the anisotropy is extreme, or puts it above the mobility for every choice of axes. The ballistic conductance is per area of the named plane. x lies along a, y in the plane of a and b, and z at right angles to both.", "tests": "Our tests, as shares of a Hall tensor's largest component (or of 0.5e-10 m³/C, if that is more), for assumed scattering: in the main method, finer meshes and sheets moved about 4,000 metals' tensors at 0 K by a median 0.3%, about one in 100 by over 10%, and the worst by 56%. Our own sum over the triangles stands in for the orbits where the usual sheets failed, where ρλ differs over tenfold between directions, or where the tensors at 0 and 295 K lie very far apart. In PBEsol, VASP with BoltzTraP2 repeated 131 cells of up to 8 atoms within a median 2.5% for equal paths and 5% for equal times, though a tenth were over about 20% off, and the worst 73%. The finer settings moved the mean transverse magnetoresistance at 100 T nm by a median 0.3% of itself and up to 20%, where it's over 0.001%. HSE06's k-mesh is twice as coarse as the others', and neither it nor the phonons' meshes were tested.", "lab_check": "Our Hall coefficients missed their lab check, which was fixed beforehand for equal paths. In 15 nonmagnetic compounds at room temperature, two of them silicides and none an aluminide, the main method's differed from the measured ones by a median 59%, with one sign wrong, and 5 of 14 elements' signs were wrong too. For equal times the compounds' differed by 57%, with no sign wrong. With the phonons' own scattering they differed by 39%, with no sign wrong, in the 14 that gave a value. Most of the measurements are of films or were read off figures, and three doubtful ones were left out. Other studies of three of our worst misses, which we looked for only afterwards, differ from those used by up to tenfold and lie nearer to ours, so these figures may overstate our errors up to twofold.", "series": ["The Al–Ti system: Hall coefficients", "Crystals in I4/mmm with 1+2 Al and 1 X in the primitive cell: Hall coefficients"], "doubts": ["Some of these results are doubtful; see the notes after them."], "with_the_phonons'_scattering": {"method": "The linearised Boltzmann equation was solved at 295 K, at each functional's own 0 K lattice and without spin–orbit coupling, with harmonic phonons and their couplings from density-functional perturbation theory. It leaves out thermal expansion, anharmonicity, defects and all other scattering. The mean free path is ρλ over the resistivity, averaged over three axes.", "by_method": {"r²SCAN": {"Hall_coefficient_1e-10_m3_C": {"field along a": 0.275, "field along c": 2.06, "mean": 0.87}, "resistivity_uohm_cm": {"along a": 9.16, "along c": 9.95, "mean": 9.41}, "mean_free_path_nm": 15.2, "Hall_mobility_cm2_V_s": 9.2, "cell_lengths_A": [3.825, 3.825, 8.561]}, "PBEsol": {"Hall_coefficient_1e-10_m3_C": {"field along a": 0.223, "field along c": 1.87, "mean": 0.771}, "resistivity_uohm_cm": {"along a": 9.5, "along c": 10.2, "mean": 9.74}, "mean_free_path_nm": 14.7, "Hall_mobility_cm2_V_s": 7.9, "cell_lengths_A": [3.816, 3.816, 8.55]}, "RPBE": {"Hall_coefficient_1e-10_m3_C": {"field along a": 0.37, "field along c": 2.04, "mean": 0.926}, "resistivity_uohm_cm": {"along a": 10.5, "along c": 11.3, "mean": 10.8}, "mean_free_path_nm": 13.6, "Hall_mobility_cm2_V_s": 8.6, "cell_lengths_A": [3.875, 3.875, 8.676]}}, "the_resistivity's_lab_check": "This method missed its lab check. At room temperature the main method differed from the measured phonon-limited resistivities of 10 compounds by a factor of 1.6 on average (7 too low). Studies of one compound can differ by 70%. It differed from 16 less certain values, most of which include defects' resistance, by a factor of 1.9 on average (15 too low)."}, "Hall_coefficient_at_295_K_for_assumed_scattering_1e-10_m3_C": {"r²SCAN": {"equal_mean_free_paths": {"field along a": 2.07, "field along c": 2.57, "mean": 2.23}, "equal_relaxation_times": {"field along a": -0.247, "field along c": 1.4, "mean": 0.3}}, "PBEsol": {"equal_mean_free_paths": {"field along a": 2.08, "field along c": 2.49, "mean": 2.22}, "equal_relaxation_times": {"field along a": -0.263, "field along c": 1.26, "mean": 0.244}}, "LAK": {"equal_mean_free_paths": {"field along a": 2.07, "field along c": 2.53, "mean": 2.23}, "equal_relaxation_times": {"field along a": -0.216, "field along c": 1.41, "mean": 0.325}}, "HSE06": {"equal_mean_free_paths": {"field along a": 2.0, "field along c": 2.76, "mean": 2.26}, "equal_relaxation_times": {"field along a": -0.402, "field along c": 1.63, "mean": 0.276}}}, "its_mean_for_equal_paths": {"sign": "All 4 methods with a value have it positive, though they share that assumption.", "range_across_methods_1e-10_m3_C": 0.04, "as_percent_of_their_mean_size": 1.8}, "from_that_mean": {"r²SCAN": {"sign": "as of holes", "Hall_density_1e22_per_cm3": 2.79, "Hall_density_per_atom": 0.437, "Hall_mobility_for_each_nm_of_path_cm2_V_s": 1.56}, "PBEsol": {"sign": "as of holes", "Hall_density_1e22_per_cm3": 2.82, "Hall_density_per_atom": 0.441, "Hall_mobility_for_each_nm_of_path_cm2_V_s": 1.54}, "LAK": {"sign": "as of holes", "Hall_density_1e22_per_cm3": 2.81, "Hall_density_per_atom": 0.439, "Hall_mobility_for_each_nm_of_path_cm2_V_s": 1.56}, "HSE06": {"sign": "as of holes", "Hall_density_1e22_per_cm3": 2.77, "Hall_density_per_atom": 0.433, "Hall_mobility_for_each_nm_of_path_cm2_V_s": 1.56}}, "by_band_in_r²SCAN_for_equal_paths": {"about": "The bands near the Fermi level, upwards in energy, but for those with next to no part. Two that a screw axis sticks together on a face of the zone count as one.", "bands": [{"percent_of_the_conductivity": 4.1, "part_of_the_mean_Hall_coefficient_1e-10_m3_C": 0.956}, {"percent_of_the_conductivity": 25.2, "part_of_the_mean_Hall_coefficient_1e-10_m3_C": 1.2}, {"percent_of_the_conductivity": 70.6, "part_of_the_mean_Hall_coefficient_1e-10_m3_C": 0.081}]}, "magnetoresistance": {"about": "The rise of the resistivity in a field, in % and to no finer than 0.001, for equal paths. It depends only on the field times the path. A mean is over fields and currents along x, y and z. These values have no lab check.", "transverse_mean": {"r²SCAN": {"100 T nm": 0.54, "1000 T nm": 22.0}, "PBEsol": {"100 T nm": 0.55, "1000 T nm": 22.0}, "LAK": {"100 T nm": 0.54, "1000 T nm": 22.0}, "HSE06": {"100 T nm": 0.51, "1000 T nm": 22.0}}, "longitudinal_mean": {"r²SCAN": {"100 T nm": 0.23, "1000 T nm": 8.4}, "PBEsol": {"100 T nm": 0.23, "1000 T nm": 8.6}, "LAK": {"100 T nm": 0.23, "1000 T nm": 8.3}, "HSE06": {"100 T nm": 0.2, "1000 T nm": 8.2}}, "in_r²SCAN_at_100_T_nm": {"field along x": {"current along x": 0.25, "current along y": 0.56, "current along z": 0.51}, "field along y": {"current along x": 0.56, "current along y": 0.25, "current along z": 0.51}, "field along z": {"current along x": 0.55, "current along y": 0.55, "current along z": 0.18}}}, "Fermi_surface": {"r²SCAN": {"rho_lambda_1e-16_ohm_m2": {"along a": 14.0, "along c": 15.1, "mean": 14.3}, "mean_speed_1e5_m_s": 5.69, "ballistic_conductance_1e15_S_m2": {"(001)": 0.498, "(100)": 0.55, "(110)": 0.494, "(101)": 0.545, "(111)": 0.504}}, "PBEsol": {"rho_lambda_1e-16_ohm_m2": {"along a": 14.1, "along c": 15.1, "mean": 14.4}, "mean_speed_1e5_m_s": 5.26, "ballistic_conductance_1e15_S_m2": {"(001)": 0.498, "(100)": 0.548, "(110)": 0.489, "(101)": 0.543, "(111)": 0.5}}, "LAK": {"rho_lambda_1e-16_ohm_m2": {"along a": 14.0, "along c": 14.9, "mean": 14.3}, "mean_speed_1e5_m_s": 5.91, "ballistic_conductance_1e15_S_m2": {"(001)": 0.501, "(100)": 0.55, "(110)": 0.495, "(101)": 0.546, "(111)": 0.505}}, "HSE06": {"rho_lambda_1e-16_ohm_m2": {"along a": 14.1, "along c": 15.2, "mean": 14.4}, "mean_speed_1e5_m_s": 6.82, "ballistic_conductance_1e15_S_m2": {"(001)": 0.495, "(100)": 0.546, "(110)": 0.494, "(101)": 0.541, "(111)": 0.502}}}, "at_0_K": {"Hall_coefficient_1e-10_m3_C": {"r²SCAN": {"equal_mean_free_paths": {"field along a": 2.07, "field along c": 2.55, "mean": 2.23}, "equal_relaxation_times": {"field along a": -0.221, "field along c": 1.38, "mean": 0.311}}}, "largest_change_of_a_component_with_finer_meshes_and_sheets_in_r²SCAN": {"equal_mean_free_paths": {"1e-10_m3_C": 0.005, "percent_of_the_largest_component": 0.2}, "equal_relaxation_times": {"1e-10_m3_C": 0.006, "percent_of_the_largest_component": 0.5}}}, "copper_calculated_likewise": {"Hall_coefficient_at_295_K_1e-10_m3_C": {"with_the_phonons'_scattering": {"r²SCAN": -0.399, "PBEsol": -0.389, "RPBE": -0.477}, "equal_mean_free_paths": {"r²SCAN": -0.357, "PBEsol": -0.358, "LAK": -0.35, "HSE06": -0.375}, "equal_relaxation_times": {"r²SCAN": -0.452, "PBEsol": -0.453, "LAK": -0.444, "HSE06": -0.472}}, "transverse_magnetoresistance_at_100_T_nm_percent": {"r²SCAN": 0.027, "PBEsol": 0.027, "LAK": 0.027, "HSE06": 0.028}}, "structure_in_r²SCAN": {"conventional_cell": {"lengths_A": [3.8247, 3.8247, 8.5614], "angles_deg": [90.0, 90.0, 90.0]}, "primitive_vectors_A": [[-1.9123, 1.9123, 4.2807], [1.9123, -1.9123, 4.2807], [1.9123, 1.9123, -4.2807]], "fractional_sites": [["Ti", 0.0, 0.0, 0.0], ["Al", 0.5, 0.5, 0.0], ["Al", 0.75, 0.25, 0.5], ["Al", 0.25, 0.75, 0.5]]}, "notes_on_the_results": {"doubts": ["In HSE06 the program warned of a possible lower state, with a gap or unpaired spins, though true metals can get that warning too. None was searched for.", "For a field along at least one axis, the Hall coefficient's sign depends on the scattering."]}, "run_times": ["r²SCAN relaxation of the crystal, with a search for lower electronic states, in our DFT code (4 atoms): 178 s on 16 vCPUs (AMD EPYC).", "r²SCAN Fermi sheets at 295 K, with their orbits in a magnetic field, in our DFT code (4 atoms): 65 s on 16 vCPUs (AMD EPYC).", "r²SCAN Fermi sheets at 0 K, with their orbits in a magnetic field, in our DFT code, 2 runs (4 atoms): 17 to 28 s each on 16 vCPUs (AMD EPYC, Intel Xeon).", "PBEsol Fermi sheets at 295 K, with their orbits in a magnetic field, in our DFT code (4 atoms): 41 s on 16 vCPUs (AMD EPYC).", "LAK Fermi sheets at 295 K, with their orbits in a magnetic field, in our DFT code (4 atoms): 63 s on 16 vCPUs (Intel Xeon).", "HSE06 Fermi sheets at 295 K, with their orbits in a magnetic field, in our DFT code (4 atoms): 45 s on 16 vCPUs (AMD EPYC).", "r²SCAN phonons and their Hall coefficient, in our DFT code (4 atoms): 919 s on 32 vCPUs (Intel Xeon).", "PBEsol relaxation of the crystal, with a search for lower electronic states, in our DFT code (4 atoms): 126 s on 32 vCPUs (AMD EPYC).", "PBEsol phonons and their Hall coefficient, in our DFT code (4 atoms): 1,260 s on 32 vCPUs (Intel Xeon).", "RPBE relaxation of the crystal, with a search for lower electronic states, in our DFT code (4 atoms): 107 s on 32 vCPUs (AMD EPYC).", "RPBE phonons and their Hall coefficient, in our DFT code (4 atoms): 1,476 s on 32 vCPUs (AMD EPYC 9755)."]}